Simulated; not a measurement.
{"formula": "RbCoPuS3", "space_group": "Cmcm", "property": "band gap", "method": {"name": "HSE06, without phonons or spin–orbit coupling", "program": "dft", "known_error": "We have no test on such magnets, and in our tests on four magnetic dioxides of actinides HSE06 missed the measured gap by 0.3 eV on average."}, "notes": ["Whether the gap is direct is judged in the zone of the magnetic cell, which is twice as large as the crystal's primitive cell and folds its bands.", "HSE06 can open a false gap in a magnetic chalcogenide, pnictide or intermetallic compound of V, Cr, Fe, Co or Ni that is really a metal, or make a real gap far too wide: in one of our tests three times the measured one.", "HSE06 with spin–orbit coupling isn't set up here for magnets.", "Spin–orbit coupling, which is left out, splits a partly filled f shell, and may change this gap markedly.", "The remaining notes are on the crystal's structure and ground state.", "A partly filled 5f shell has several states in r²SCAN, and a calculation can end in one that is up to 0.1 eV per atom above the lowest, with another gap and another ranking of the magnetic orders.", "r²SCAN puts the filled 5f levels of plutonium too high and the empty ones too low, which can close a gap.", "r²SCAN can give a metal moments that are too large, or that the real one lacks, and can choose the wrong order."], "caution": "The crystal's structure or ground state is in some doubt; see the notes after the results.", "values": {"band_gap_eV": 0.12, "gap_type": "indirect", "least_direct_gap_eV": 0.96, "band_gap_with_spin_orbit_eV": null}, "structure": {"cell": {"a": 3.989, "b": 14.67, "c": 10.405}, "sites": [["Rb", "4c", 0, 0.2636, 0.25], ["Co", "4c", 0, 0.5379, 0.25], ["Pu", "4a", 0, 0, 0], ["S", "4c", 0, 0.9463, 0.25], ["S", "8f", 0, 0.3807, 0.5654]], "relaxed_in": "r²SCAN", "starting_structure": "a calculated one from the Alexandria database"}, "ground_state": {"method": "r²SCAN", "program": "dft", "energy_above_hull_meV_per_atom": 0, "band_gap_eV": 0.0, "band_gap_with_spin_orbit_eV": 0.0, "magnetic_order": "antiferromagnetic", "kind_of_order_is_decided_in_this_method": false}, "notes_on_the_results": {"notes": ["The remaining notes are on the crystal's structure and ground state.", "The ground state's moments on plutonium are the spins alone, without the orbital moments that spin–orbit coupling brings. The real moments on plutonium, and their order, may be quite different, or they may vanish.", "The magnetic order is undecided, since the lowest states are too close to rank with confidence.", "The ground state's bands, in r²SCAN, touch or overlap only slightly, and that functional can close a real gap."]}, "run_times": {"this_property": ["HSE06 single point with band energies, with its SCF unconverged, 2 runs (24 atoms, 24 k-points, bands at 6 k-points, spin-polarised): 2.6 to 8.4 min each on 32 vCPUs (Intel Xeon).", "PBEsol+U single point, 2 runs (24 atoms, 6 k-points, spin-polarised): 25 s to 4.8 min each on 4 vCPUs (Intel Xeon).", "PBEsol+U search for the lowest filling of the orbitals (24 atoms, 6 k-points, spin-polarised, light settings): 9.2 min on 4 vCPUs (Intel Xeon).", "HSE06 single point with band energies, 2 runs (24 atoms, 24 k-points, spin-polarised): 23 min (bands at 6 k-points) and 26 min (bands at 8 k-points) on 32 vCPUs (Intel Xeon).", "Together these used 33 vCPU-hours."]}}